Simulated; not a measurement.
{"step": "Si(CH3)3(N(C(CH3)(NCH3))(CH3))* → Si(CH3)2(N(C(CH3)(NCH3))(CH3))* + CH3*", "face": "Ir(111)", "about": "Part of a network of reactions for the thermal atomic layer deposition of Ir on itself. The slab was cut from the crystal at rev-vdW-DF2's lattice (a = 3.859 Å), and is 11.1 Å thick, with its lowest 67% of atoms held. In rev-vdW-DF2's tests of this slab with Cl, CO and an adatom, a finer k-mesh than the energies' moved an energy of adsorption by up to 0.02 eV (1.0%), a wider cell (where the site was the same) by 0.05 eV (2.3%), and more held layers by 0.06 eV (2.9%), where the percentages are of those energies' mean size.", "method": "Plane-wave PAW DFT in our DFT code. rev-vdW-DF2 made the structures and vibrations, from starts that learned potentials proposed, and r²SCAN+rVV10, optB88-vdW and RPBE are single points on those structures. optB88-vdW is close kin to rev-vdW-DF2, so their agreement shows little, and RPBE has no dispersion, so it binds large fragments too weakly. A star marks what is adsorbed. Each fragment is alone in its cell on a clean face, where a film that grows is crowded and rough. Energies are electronic, with no zero-point energy unless they say so. The slab is Ir150, with its lowest 100 atoms held, in a cell of 1.61 nm² by 30 Å, with a dipole correction. Its k-mesh is 2×2 shifted for structures and 3×3 shifted for energies, which are extrapolated from a Gaussian smearing of 0.2 eV. Each energy had a search for lower electronic states. rev-vdW-DF2's also tested for a magnet, and the other methods have spin only where it found one. Wavenumbers are with the slab held still, so by the reduced mass the stretch of a bond to one of its atoms is too low, by up to about half where that atom is much the lighter. Reactants and products are each at their lowest found, and apart, from runs that aren't among those timed here. For a metal complex that any cycle doses, a whole silane, H2, O2, O3 and N2O, that is only among the forms in which it lands from the gas. Free molecules and solids were relaxed in rev-vdW-DF2 too, in cells and meshes of their own, and each method has one cutoff for them and the slab. Atoms count as bonded within 1.22 times the sum of their covalent radii plus 0.1 Å, and hollows of different stacking aren't told apart.", "search": "The learned potential PET-MAD began 18 scans and 40 guesses with the bonds half made, and refined the lowest, which it also tried at 24 other places. Another learned potential climbed from 32 copies of the lowest tops. DFT tried 1 of the lowest paths, and a lower one may exist. Moves between sites and conformers are taken to be faster than the step. One calculator jumped between all these structures, which is the likely cause of any warning on its trajectory's energy.", "known_errors": ["Against 15 barriers of small molecules on Ru, Rh, Ir and NiAl, derived from measurements (three are those of functionals that match molecular beams, one of them RPBE), the mean absolute error was 0.41 eV (46% of the mean size) in rev-vdW-DF2, 0.50 (55%) in r²SCAN+rVV10, 0.35 (39%) in optB88-vdW and 0.16 (18%) in RPBE. On average rev-vdW-DF2 put the 7 from the gas 0.56 eV (77%) too low, the 5 splittings on the surface 0.29 eV (31%) too low and the 3 recombinations 0.28 eV (22%) too high. In rev-vdW-DF2, 29 differences between them of over 0.2 eV (0.87 on average) were 58% off, and 86% had the right sign. So rev-vdW-DF2 missed our pass mark (0.2 eV and 25%, with differences under 50% off and 85% right in sign). RPBE met it. Trends between faces are barely tested. No measured case had a halogen, a precursor or a large ligand, or was on Mo or a silicide.", "A random 162 steps were searched again on PET-MAD alone, about three times as hard and from another seed. In rev-vdW-DF2 its top was over 0.1 eV lower (about 14% of a typical barrier) in 24, and that much higher in 11. Only 10 of the lower ones were converged saddles that lead to the products, and those were at most 0.5 eV lower.", "As a test of the program alone, VASP made r²SCAN+rVV10 single points on the same structures for 1099 steps of smaller fragments without spin. Its barriers differed from our DFT code's by a mean 0.004 eV (0.6% of their mean size), and by at most 0.03."], "outcome": "The top is a saddle that was converged on DFT's forces, with a negative curvature along its mode. DFT relaxations from its two sides gave the structures before and after it. Those could stop at 0.05 eV/Å, so either may be a shelf and no true minimum.", "top_above_the_reactants_eV": {"rev-vdW-DF2": 0.66, "r²SCAN+rVV10": 0.62, "optB88-vdW": 0.78, "RPBE": 0.98, "range": "0.36 eV, 47% of their mean size (0.16 eV without RPBE)"}, "top_above_the_free_molecule_eV": {"rev-vdW-DF2": -1.31, "r²SCAN+rVV10": -1.83, "optB88-vdW": -1.17, "RPBE": 1.69, "range": "3.52 eV, 235% of their mean size (0.66 eV without RPBE)", "signs": "differ, but only by RPBE's"}, "reaction_energy_eV": {"rev-vdW-DF2": -1.11, "r²SCAN+rVV10": -1.21, "optB88-vdW": -1.11, "RPBE": -1.27, "range": "0.16 eV, 14% of their mean size (0.10 eV without RPBE)", "signs": "agree"}, "rates": {"about": "By transition-state theory, at kT/h over the highest in free energy of the top and the two sides, with no tunnelling, diffusion or count of equivalent paths. Where two fragments meet, a constant is per site, and is to be multiplied by both coverages. The adsorbate's atoms vibrate harmonically on a rigid slab, with imaginary modes and those under 50 cm⁻¹ raised to that, which understates the entropy of what is loosely bound.", "°C": [200, 300, 400], "forward": {"rev-vdW-DF2_zero_point_change_to_the_top_eV": -0.06, "rev-vdW-DF2_prefactor_over_the_top_at_300_°C_per_s": "7.0e+11", "log10_rate_constant_per_s": {"rev-vdW-DF2": [5.5, 6.6, 7.4], "r²SCAN+rVV10": [5.9, 6.9, 7.7], "optB88-vdW": [4.2, 5.5, 6.5], "RPBE": [2.0, 3.7, 4.9], "range": [3.9, 3.2, 2.8], "range_without_RPBE": [1.7, 1.4, 1.2]}}, "backward": {"rev-vdW-DF2_zero_point_change_to_the_top_eV": -0.07, "rev-vdW-DF2_prefactor_over_the_top_at_300_°C_per_s": "4.4e+10", "log10_rate_constant_per_s": {"rev-vdW-DF2": [-7.4, -4.3, -2.1], "r²SCAN+rVV10": [-8.0, -4.8, -2.5], "optB88-vdW": [-8.7, -5.3, -3.0], "RPBE": [-12.5, -8.5, -5.7], "range": [5.1, 4.2, 3.6], "range_without_RPBE": [1.3, 1.0, 0.9]}}, "from_the_gas": {"about": "Of an ideal gas that is trapped at every collision, and then either leaves or takes this step, on 15 sites a nm².", "collisions_per_site_and_s_at_10_Pa": [6400.0, 5800.0, 5400.0], "log10_chance_per_collision": {"rev-vdW-DF2": [0.0, 0.0, -0.5], "r²SCAN+rVV10": [0.0, 0.0, 0.0], "optB88-vdW": [0.0, -0.3, -1.4], "RPBE": [-28.2, -25.0, -22.8], "range": [28.2, 25.0, 22.8], "range_without_RPBE": [0.0, 0.3, 1.4]}}}, "in_rev-vdW-DF2": {"apart": {"Si(CH3)3(N(C(CH3)(NCH3))(CH3))*": "N to 2 Ir; C to 1 Ir; N to 1 Ir", "CH3*": "C to 1 Ir", "Si(CH3)2(N(C(CH3)(NCH3))(CH3))*": "N to 1 Ir (×2); Si to 2 Ir"}, "along_the_path": {"before": {"eV_against_the_top_on_the_structures_mesh": -0.63, "parting_Si16–C25_Å": 1.86, "bonded": "N to 1 Ir (×2); C to 1 Ir"}, "top": {"eV_against_the_top_on_the_structures_mesh": 0.0, "parting_Si16–C25_Å": 2.07, "bonded": "N to 1 Ir (×2); C to 1 Ir (×2); Si to 1 Ir"}, "after": {"eV_against_the_top_on_the_structures_mesh": -0.94, "parting_Si16–C25_Å": 2.81, "bonded": "N to 1 Ir (×2); C to 1 Ir; Si to 2 Ir; C to 2 Ir; H to 1 Ir"}}, "at_the_top": {"bonds_to_the_slab_Å": {"N5–Ir(s)": [2.1], "C6–Ir(s)": [2.16], "N11–Ir(s)": [2.14], "Si16–Ir(s)": [2.85], "C25–Ir(s)": [2.33]}, "own_bonds_Å": {"C1–N5": 1.47, "N5–C6": 1.49, "C6–C7": 1.52, "C6–N11": 1.49, "N11–C12": 1.47, "N5–Si16": 2.15, "N11–Si16": 1.88, "Si16–C17": 1.92, "Si16–C21": 1.91, "Si16–C25": 2.07}, "bader_charge_e": -0.07, "bader_charges_e": {"C1": 0.31, "N5": -1.06, "C6": 0.44, "C7": 0.02, "N11": -1.21, "C12": 0.3, "Si16": 2.68, "C17": -0.66, "C21": -0.65, "C25": -0.61}, "work_function_eV": {"clean": 5.75, "with_it": 4.58}, "d_band_centre_of_the_bonded_atoms_when_clean_eV": -2.13, "largest_move_of_a_slab_atom_Å": 0.22, "wavenumbers_cm-1": "194i 89 99 114 134 153 167 191 208 214 232 246 253 269 280 291 306 310 326 330 337 352 374 378 442 502 528 544 586 614 630 659 701 716 735 751 783 804 810 998 1016 1058 1081 1088 1110 1116 1124 1174 1178 1227 1239 1321 1346 1349 1352 1376 1382 1392 1402 1405 1412 1414 1423 1432 1438 1444 2619 2733 2834 2867 2910 2924 2935 2944 2951 2971 3007 3008 3015 3017 3020 3028 3036 3042", "structure_Å": "C1 0.00 0.00 2.89; H2 -1.03 0.04 2.49; H3 0.42 1.01 2.82; H4 -0.04 -0.30 3.95; N5 0.83 -0.92 2.10; C6 0.39 -2.34 2.08; C7 -0.58 -2.77 3.17; H8 -1.53 -2.23 3.05; H9 -0.81 -3.84 3.07; H10 -0.18 -2.58 4.18; N11 1.75 -2.96 2.14; C12 1.86 -4.25 2.83; H13 1.13 -4.97 2.41; H14 2.87 -4.66 2.69; H15 1.66 -4.13 3.91; Si16 2.79 -1.51 2.73; C17 4.43 -2.48 3.00; H18 4.72 -3.17 2.17; H19 5.28 -1.81 3.16; H20 4.34 -3.14 3.89; C21 2.39 -1.19 4.57; H22 1.75 -1.98 5.00; H23 1.90 -0.22 4.76; H24 3.33 -1.20 5.14; C25 3.62 0.36 2.40; H26 4.17 0.08 3.31; H27 4.42 0.99 1.93; H28 2.79 1.04 2.64; Ir(s) 0.88 -0.45 0.06; Ir(s) -0.44 -2.81 0.14; Ir(s) 2.26 -2.91 0.06; Ir(s) 3.61 -0.46 0.21"}}, "notes": ["Si(CH3)3(N(C(CH3)(NCH3))(CH3))* is taken as it lands from the gas, with no full bond from its Si to the slab. A form with one may be much lower, and may be the one in which it lands on another face.", "Whatever has over nine atoms other than H is in a wider cell than the rest. Each energy is taken against its own cell's clean slab.", "In RPBE the reactant lies above the free molecule at this structure, so that method's rates here mean little."], "run_times": ["a search for a fragment's poses with the learned potential PET-MAD (178 atoms): 3,164 s on 16 vCPUs (Intel Xeon).", "a search for a step's saddles with the learned potential PET-MAD (178 atoms): 2,670 s on 16 vCPUs (Intel Xeon).", "rev-vdW-DF2 search for a saddle and its ends in our DFT code, with the learned potential PET-MAD choosing the steps (178 atoms): 1,509 s on 16 vCPUs (AMD EPYC).", "rev-vdW-DF2 relaxation of a slab in our DFT code (150 atoms): 177 s on 16 vCPUs (AMD EPYC).", "a run of our DFT code that needed more memory, 2 runs (150 to 178 atoms): 260 to 756 s each on 16 vCPUs (AMD EPYC, Intel Xeon).", "rev-vdW-DF2 single point on a slab in our DFT code, with a search for lower electronic states, 2 runs (150 to 178 atoms): 962 to 1,014 s each on 32 vCPUs (AMD EPYC, Intel Xeon).", "r²SCAN+rVV10 single point on a slab in our DFT code, with a search for lower electronic states, 2 runs (150 to 178 atoms): 475 to 675 s each on 16 vCPUs (AMD EPYC).", "optB88-vdW single point on a slab in our DFT code, with a search for lower electronic states, 2 runs (150 to 178 atoms): 189 to 341 s each on 16 vCPUs (AMD EPYC).", "RPBE single point on a slab in our DFT code, with a search for lower electronic states, 2 runs (150 to 178 atoms): 123 to 387 s each on 16 vCPUs (AMD EPYC, Intel Xeon).", "rev-vdW-DF2 single point on a slab in our DFT code, with a search for lower electronic states (150 atoms): 111 s on 16 vCPUs (AMD EPYC).", "searches for saddles and their ends with a learned potential, and not DFT (178 atoms): 33 s on one shared H100.", "rev-vdW-DF2 force constants of an adsorbate by finite differences in our DFT code, 5 runs (178 atoms): 1,676 to 6,700 s each on 16 vCPUs (AMD EPYC, Intel Xeon)."]}